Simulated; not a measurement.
{"formula": "In3GeO6", "space_group": "Cmc2_1", "property": "optical response and colour of a metal", "method": {"name": "r²SCAN", "program": "dft", "known_error": "In our tests on 21 metals, its reflectance near 633 nm missed the measured one by 4 percentage points in the median, but by 19 to 28 in copper, TiN and AuAl₂, and in an earlier test by 38 in VN."}, "notes": ["The spectrum is that of independent particles, without local fields or spin–orbit coupling. The free electrons' damping isn't calculated, but taken as 0.1 eV. The transitions between bands are smeared by 0.1 eV, and their lifetimes, which would smooth peaks and dips, are left out.", "A reflectance is a flat surface's at normal incidence, and the colour is that of its mirror reflection in daylight. They and ε are means over polarisations. The film is free-standing and has that mean ε, and the sunlight is AM1.5G. The sphere is far smaller than the wavelength, and a value for a range is a mean over photon energy. The dip is the lowest clear local minimum from 390 to 750 nm, and its place is only rough.", "The lowest plasmon is taken as the first energy at which ε₁ rises through zero with an ε₂ under 2, or under 5 if that zero is sharp. The strongest peak of energy loss can lie far higher."], "values": {"unscreened_plasma_energy_of_free_electrons_eV": 3.08, "least_unscreened_plasma_energy_over_polarisations_eV": 2.79, "polarisation_of_plasmon_and_onset": "along c", "lowest_plasmon_eV": 1.84, "interband_onset_eV": 4.77, "width_of_clear_window_above_plasmon_eV": 2.93, "reflectance_percent": {"450 nm": 5, "550 nm": 1, "633 nm": 4, "650 nm": 7}, "permittivity_at_633_nm": {"ε1": 0.57, "ε2": 0.47}, "dip_in_reflectance": {"wavelength_nm": 580, "reflectance_percent": 1}, "interband_ε2": {"0.5 eV": 7.7, "0.75 eV": 2.0, "1 eV": 1.3, "1.25 eV": 1.2, "1.5 eV": 0.96, "2 eV": 0.32, "3 eV": 0.16, "5 eV": 1.2}, "colour_CIELAB": {"L*": 15, "a*": 15, "b*": -18, "C*": 23}, "sunlight_absorbed_by_an_opaque_piece_percent": 62, "daylight_through_a_10_nm_film_percent": 96, "width_of_hyperbolic_range_eV": 0.0, "absorption_of_a_small_sphere_in_water_um2_per_um3": {"400 to 700 nm": 3.6, "700 to 1350 nm": 38}, "mean_interband_ε2_from_800_to_2500_nm": 1.9}, "structure": {"cell": {"a": 8.679, "b": 10.659, "c": 5.596}, "sites": [["In", "4a", 0, 0.0873, 0], ["In", "8b", 0.2068, 0.3834, 0.0292], ["Ge", "4a", 0, 0.3335, 0.5355], ["O", "4a", 0, 0.2775, 0.8451], ["O", "4a", 0, 0.4984, 0.5668], ["O", "8b", 0.163, 0.0093, 0.2584], ["O", "8b", 0.1644, 0.2794, 0.3796]], "relaxed_in": "r²SCAN", "starting_structure": "a calculated one from the Alexandria database"}, "ground_state": {"method": "r²SCAN", "program": "dft", "energy_above_hull_meV_per_atom": 131, "magnetic_order": "none"}, "notes_on_the_results": {"notes": ["The free electrons' plasma energy is 3.08 eV (2.8 along a, 2.9 along b and 3.5 along c). The plasmon is given for light polarised along c, where the crystal conducts best. With the transitions between bands, the lowest plasmon lies at 1.84 eV, where that polarisation's ε₁ rises through zero and ε₂, with the free electrons' part, is 0.67. By axis, the lowest plasmons are: 1.81 eV along a, 1.81 eV along b and 1.84 eV along c.", "For light polarised along c, the ε₂ of the transitions between bands first reaches 1 at 4.77 eV. It stays under 1 from the plasmon up to 4.77 eV, which is a clear window of 2.93 eV.", "At 633 nm, depending on the polarisation, it reflects 4% along a, 2% along b and 5% along c, a contrast of 3 points.", "Between 0.5 and 5 eV, a small sphere of it in water absorbs with its most prominent peak at 1.28 eV, where its cross-section for each volume is 90 μm² per μm³ and ε is −3.6 + 1.1i for the polarisation that absorbs most. The sphere's plasmon needs ε₁ near −3.5 and a small ε₂."]}, "run_times": {"this_property": ["r²SCAN single point with independent-particle optics (20 atoms, 240 k-points, 82 empty bands): 21 min on 16 vCPUs (AMD EPYC)."]}}